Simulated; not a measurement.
{"formula": "BaMnSnS4", "space_group": "Fdd2", "property": "a calculation that gave no result", "of": {"calculation": "magnetocrystalline anisotropy", "settings": {"functional": "r2SCAN", "self-consistent": false}}, "method": {"name": "magnetocrystalline anisotropy, for the crystal as relaxed in r²SCAN+rVV10", "program": "dft"}, "notes": ["The remaining notes are on the crystal's structure and ground state.", "Without a U, the gap in r²SCAN+rVV10 of a compound with moments on an open d shell can be several times too narrow.", "r²SCAN+rVV10 can choose the wrong magnetic order, or give one to a crystal that really has none."], "structure": {"cell": {"a": 21.501, "b": 21.819, "c": 12.91}, "sites": [["Ba", "8a", 0, 0, 0], ["Ba", "8a", 0, 0, 0.4995], ["Ba", "16b", 0.0005, 0.2479, 0.9996], ["Mn", "16b", 0.0735, 0.3745, 0.2865], ["Mn", "16b", 0.1118, 0.376, 0.7525], ["Sn", "16b", 0.0696, 0.1251, 0.2103], ["Sn", "16b", 0.1132, 0.1245, 0.7498], ["S", "16b", 0.0286, 0.1238, 0.8687], ["S", "16b", 0.0312, 0.3757, 0.6272], ["S", "16b", 0.0452, 0.3743, 0.1086], ["S", "16b", 0.0466, 0.1262, 0.3905], ["S", "16b", 0.1237, 0.041, 0.1298], ["S", "16b", 0.1239, 0.042, 0.6268], ["S", "16b", 0.1229, 0.2086, 0.6296], ["S", "16b", 0.1241, 0.2085, 0.1277]], "relaxed_in": "r²SCAN+rVV10", "starting_structure": "a measured one from the Crystallography Open Database"}, "ground_state": {"method": "r²SCAN+rVV10", "program": "dft", "energy_above_hull_meV_per_atom": 7, "magnetic_order": "antiferromagnetic"}, "notes_on_the_results": {"notes": ["The anisotropy is not settled, since the spins' response to spin–orbit coupling comes out unstable. An unstable response may be the method's fault, or the calculated collinear order may be no minimum."]}, "run_times": {"this_calculation": ["r²SCAN single point with force-theorem magnetic anisotropy, stopped by an error, 3 runs (56 atoms, 2×2×2 k-mesh, spin-polarised): 14 to 20 min each on 16 vCPUs (AMD EPYC), summing to 49 min."]}}